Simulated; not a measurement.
{"formula": "Ta4FeSi3", "space_group": "I4/mcm", "property": "relaxed structure and formation energy", "method": {"name": "r²SCAN", "program": "dft", "known_error": "On magnetic metals in our tests, it missed measured formation enthalpies by 0.08 eV per atom and volumes by 2% on average. Its competing phases and elements may have used any of our builds. Put on one zero, their energies agreed within 0.13 meV per atom in nine of ten, but about one magnetic run in fifty ended in another state."}, "notes": ["A learned potential took the relaxation's first steps, and DFT finished it. No distortion of lower symmetry was looked for, except any that an order of spins or orbitals brings, so the crystal may be unstable against one.", "The values with spin–orbit coupling rest on a further run, with no atom moved and the spins started along c. All the others leave it out.", "The hull is built from a list of measured and predicted phases of these elements, in the same method. Most of those were relaxed by a learned potential and then loosely by DFT, which in a few left the potential's cell as it was.", "In our tests the cohesive energies of 22 transition metals missed by 0.4 eV per atom on average, and a compound carries its elements' errors in proportion.", "The states at the Fermi level are averaged over about 0.1 eV.", "A label such as Si1 counts that element's sites, in the structure's order.", "The formation energy is relative to bcc Ta, ferromagnetic bcc Fe and diamond Si.", "Our list of phases has no other structure of this formula, so none was compared.", "r²SCAN puts the magnetic metals Cr, Fe and Co too low in energy beside many of their compounds, so one that has been made can seem unstable, most of all where that element is among its competing phases. In our tests, the formation energies of CoSb, Co₂P, Zr₂Co, HfCo₂, FeGe, FeSi and Cr₃Si lay about 0.1 to 0.2 eV per atom above measured ones, but those of Pt's alloys with Cr or Fe (CrPt₃, FePt, FePt₃ and Fe₃Pt) lay about as far below.", "r²SCAN can give a metal moments that are too large, or that the real one lacks, and can choose the wrong order."], "structure": {"cell": {"a": 9.891, "c": 4.882}, "sites": [["Ta", "16k", 0.0821, 0.2169, 0], ["Fe", "4b", 0, 0.5, 0.25], ["Si", "4a", 0, 0, 0.25], ["Si", "8h", 0.1535, 0.6535, 0]], "relaxed_in": "r²SCAN", "before_relaxation": {"source": "a calculated one from the Alexandria database", "space_group": "I4/mcm", "cell": {"a": 9.916, "c": 4.914}, "sites": [["Ta", "16k", 0.0822, 0.2171, 0], ["Fe", "4b", 0, 0.5, 0.25], ["Si", "4a", 0, 0, 0.25], ["Si", "8h", 0.1522, 0.6522, 0]]}}, "values": {"formation_energy_eV_per_atom": -0.55, "energy_above_hull_meV_per_atom": 55, "cohesive_energy_eV_per_atom": 6.86, "band_gap_eV": 0.0, "states_at_fermi_level_per_eV_per_atom": 0.35, "unenhanced_sommerfeld_coefficient_mJ_per_K2_per_mol_of_atoms": 0.83, "density_g_per_cm3": 12.01, "volume_Å3_per_atom": 14.93, "magnetic_order": "ferromagnetic", "kind_of_order_is_decided_in_this_method": true, "net_moment_μB_per_formula_unit": 2.49, "formation_energy_with_spin_orbit_eV_per_atom": -0.558, "band_gap_with_spin_orbit_eV": 0.0, "states_at_fermi_level_with_spin_orbit_per_eV_per_atom": 0.36, "dimensions_of_bonding": 3, "is_polar": false, "nearest_neighbours_Å": {"Fe–Fe": 2.44, "Si–Si": 2.44, "Fe–Si": 2.47, "Ta–Si": 2.6}, "neighbours": {"Ta": "6 Si at 2.60 to 2.85 Å, 7 Ta at 2.81 to 3.24 Å and 2 Fe at 3.16 Å", "Fe": "2 Fe at 2.44 Å, 4 Si at 2.47 Å and 8 Ta at 3.16 Å", "Si1": "2 Si at 2.44 Å and 8 Ta at 2.60 Å", "Si2": "2 Fe at 2.47 Å and 8 Ta (2 at 2.66, 2 at 2.69 and 4 at 2.85 Å)"}, "lowest_mixture_of_other_formulas": [{"formula": "Ta5Si3", "space_group": "I4/mcm", "share_of_atoms": 0.6, "formation_energy_eV_per_atom": -0.669, "structure_is_from": "the Materials Project"}, {"formula": "TaFeSi", "space_group": "Pnma", "share_of_atoms": 0.275, "formation_energy_eV_per_atom": -0.527, "structure_is_from": "the Materials Project"}, {"formula": "Ta4Fe4Si7", "space_group": "I4/mmm", "share_of_atoms": 0.125, "formation_energy_eV_per_atom": -0.473, "structure_is_from": "the Materials Project"}], "energy_above_that_mixture_meV_per_atom": 55}, "run_times": {"relaxation_and_ground_state": ["The learned potential PET-OMat, first guess at the structure, which DFT may not use (16 atoms): 9 s on 4 vCPUs (AMD EPYC).", "r²SCAN single point, 5 runs (16 atoms): from 15 s (45 k-points, spin-polarised) to 38 s (160 k-points, spin-polarised, light settings) on 4 vCPUs (Intel Xeon), summing to 2.2 min.", "r²SCAN single point, 10 runs (spin-polarised): from 12 s (16 atoms, 384 k-points) to 97 s (64 atoms, 96 k-points) on 16 vCPUs, summing to 5.1 min.", "r²SCAN relaxation, 4 runs (spin-polarised): from 13 s (16 atoms, 160 k-points, 5 steps) to 63 s (32 atoms, 80 k-points, 6 steps) on 16 vCPUs, summing to 3.0 min.", "r²SCAN single point with band energies (16 atoms, 384 k-points, bands at 129 k-points, spin-polarised): 17 s on 16 vCPUs (AMD EPYC).", "r²SCAN single point with density of states (16 atoms, 81 k-points, 648-point k-mesh for the density of states, spin-polarised): 9 s on 16 vCPUs (AMD EPYC).", "r²SCAN+SOC single point with density of states (16 atoms, 81 k-points, 648-point k-mesh for the density of states): 25 s on 16 vCPUs (AMD EPYC).", "Together these used 2.5 vCPU-hours."]}}